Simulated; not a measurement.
{"material": "Ca₂In on InAlAs₂(001)", "family": "metallic compounds on III–V and II–VI semiconductors", "design": {"semiconductor": "InAlAs2", "face": "(001)", "contact": "Ca2In"}, "name": "Ca₂In on InAlAs₂(001)", "semiconductor": "InAlAs2", "semiconductor_face": "(001)", "contact": "Ca2In", "contact_structure": "relaxed from COD 7222694", "contact_space_group": "Pnma", "spin": "none, so any magnetic order is left out", "terminating_element": null, "segregated_element": null, "method": "Periodic cells of alternating semiconductor and contact, each with two interfaces and its own orientation of the contact, which takes the strain. The learned potential PET-MAD chose each cell's endings and arrangement. Our DFT code then relaxed all but the semiconductor's middle in r²SCAN (with that build's own PAW datasets, at 480 eV). That build's own runs of the bulk crystals set its energies and levels against tables of the crystals' lattices, energies of formation and HSE06 band edges. Those tables and the comparison with measurements were made beforehand, with older builds of our DFT code. The potential searched the cell twice, on slabs with 6 and with 12 Å of the contact, and the first structure was kept unless the second was over 0.02 J/m² lower by that potential. A barrier joins r²SCAN's Fermi level to the bulk's HSE06 band edges through the electrostatic potential in that middle, with spin–orbit coupling in the valence edge. It and the interface energy are means of the cell's two interfaces. The interface energy is against the bulk semiconductor and the strained contact, whose strain energy is the learned potential's, at the chemical potentials given, which are in the middle of any range that is left free, and against the pure element for any added atoms. That with no reservoir has each cell at the potentials that favour it least, of those that the two crystals allow with the difference between the two mixed elements held as given. A relaxation has settled once its forces are under 0.12 eV/Å and the next step promises under 0.03 eV, or once they are under 0.35 eV/Å and two steps have gained under 0.03 eV.", "check_against_measurements": {"summary": "This method failed its comparison with measurements on such contacts. Against 47 published barriers of cleanly laid contacts on III–V crystals, nearly all pure metals and two on an antimony-covered face, it was 0.30 eV off (root mean square), and 0.19 eV too low on average. The difference between two contacts on one crystal was 0.22 eV off, which is worse than the 0.17 eV of predicting none, though the difference between two semiconductors under one metal did beat that. These compounds, the ordered alloys and interface energies are unchecked. So these values are this method's, and aren't known to be a real contact's.", "properties": {}}, "notes": ["arsenic's chemical potential is against its layers as r²SCAN relaxed them, which lie much further apart than in grey arsenic", "every interface is clean and at 0 K; the search lets the outer 3 to 4 Å of each crystal mix, which for a reactive metal can take up most or all of the contact, as that may be only 11 Å thick", "the search is short and can miss the lowest arrangement, and the barriers have no image lowering or band bending", "the k-mesh is shifted to leave out the zone's centre, so states at a band's very edge aren't sampled; a negative barrier means that the Fermi level lies in the band, and its size is rough", "VASP supplied the band edges' small steps from the k-mesh to the true extrema, and the spin–orbit shift", "the two mixed elements' chemical potentials differ as the energies of formation of InAs and AlAs do, or as nearly as the contact allows", "InAlAs₂ is an ordered crystal, which stands for the alloy with equal parts"], "caution": "Some of these results are doubtful; see the notes after them.", "electron_barrier_eV": 0.08, "hole_barrier_eV": 1.28, "hse06_band_gap_eV": 1.36, "interface_energy_J_per_m2": -1.24, "interface_energy_with_no_reservoir_J_per_m2": -0.99, "values_are": "means over the cells", "cells_without_a_result": 0, "barrier_standard_error_eV": 0.14, "barrier_standard_error_is": "from the 0.14 eV by which such a contact's cells usually scatter", "chemical_potentials_against_the_elements_eV": {"In": -0.37, "Al": -0.85, "As": -0.37, "Ca": -0.51}, "cells": [{"contact_face": "(110)", "contact_strains_percent": [3.1, -6.3], "area_angstrom2": 86.3, "formula": "Al19As45Ca30In34", "electron_barrier_eV": 0.08, "hole_barrier_eV": 1.28, "interface_energy_J_per_m2": -1.24, "rough_electron_barriers_at_the_semiconductors_upper_and_lower_faces_from_the_field_in_its_middle_eV": [0.0, 0.16], "k_mesh": [4, 4, 1], "largest_force_eV_per_angstrom": 0.058, "relaxation_settled": true, "thickest_mixed_layer_angstrom": 5.7, "contact_atoms": 43, "contact_atoms_over_3.6_angstrom_from_the_semiconductors": 16, "structure_from_the_learned_potential": {"lattice_angstrom": [[4.156, 8.311, 0.0], [-8.311, 4.156, 0.0], [-0.33, 3.162, 39.859]], "species": ["In", "In", "As", "In", "In", "As", "As", "Ca", "Ca", "Ca", "Ca", "Ca", "As", "As", "In", "In", "In", "In", "In", "Ca", "Ca", "As", "As", "As", "As", "As", "Al", "Al", "Al", "Al", "Al", "As", "As", "As", "As", "As", "In", "In", "In", "In", "In", "As", "As", "As", "As", "As", "Al", "Al", "Al", "Al", "Al", "As", "As", "As", "As", "As", "In", "In", "In", "In", "In", "As", "As", "As", "As", "As", "Al", "Al", "Al", "Al", "Al", "As", "As", "As", "As", "As", "In", "In", "In", "In", "In", "As", "As", "As", "As", "As", "Al", "Ca", "Al", "Al", "Al", "As", "As", "As", "As", "Ca", "Ca", "Ca", "Ca", "As", "Ca", "In", "Ca", "Ca", "In", "In", "In", "Ca", "Ca", "Ca", "Ca", "In", "In", "Ca", "Ca", "Ca", "Ca", "In", "In", "Ca", "Ca", "Ca", "Ca", "In", "In", "Ca", "Ca", "Ca"], "cartesian_positions_angstrom": [[-3.285, 9.715, -16.158], [-4.823, 4.886, -15.823], [2.079, 7.768, -15.164], [-2.103, 3.538, -15.788], [1.639, 5.1, -15.088], [-1.793, 9.204, -14.038], [-6.445, 5.23, -13.595], [-4.182, 3.24, -13.022], [-4.287, 7.282, -13.313], [-4.012, 11.139, -13.127], [0.282, 7.353, -12.818], [-0.152, 3.306, -12.918], [-2.118, 5.493, -12.452], [2.173, 5.057, -12.186], [-2.16, 1.426, -10.838], [-6.269, 4.98, -10.737], [-2.045, 10.258, -10.302], [-2.114, 7.339, -10.352], [2.188, 7.015, -10.132], [-2.124, 4.254, -9.707], [-6.191, 8.082, -9.503], [-0.076, 2.071, -8.866], [-4.12, 6.244, -8.729], [-4.052, 2.075, -8.711], [-0.017, 6.22, -8.72], [-4.113, 10.348, -8.574], [-4.231, 4.144, -7.272], [-4.046, 8.239, -7.181], [-0.02, 0.046, -7.314], [-0.06, 4.103, -7.21], [0.061, 8.318, -7.3], [-6.272, 4.173, -5.934], [-6.232, 8.289, -5.95], [2.1, 8.315, -5.923], [-2.136, 4.16, -5.918], [-1.988, 8.313, -5.898], [-2.078, 10.389, -4.298], [-6.233, 6.233, -4.298], [2.078, 6.233, -4.298], [-2.078, 2.078, -4.298], [-2.078, 6.233, -4.298], [-4.156, 2.078, -2.695], [-4.156, 6.233, -2.695], [-4.156, 10.389, -2.695], [0.0, 2.078, -2.695], [-0.0, 6.233, -2.695], [-4.156, 4.156, -1.348], [-4.156, 8.311, -1.348], [0.0, 0.0, -1.348], [0.0, 4.156, -1.348], [0.0, 8.311, -1.348], [-6.233, 4.156, 0.0], [-6.233, 8.311, 0.0], [2.078, 8.311, 0.0], [-2.078, 4.156, 0.0], [-2.078, 8.311, 0.0], [-2.078, 10.389, 1.603], [-6.233, 6.233, 1.603], [2.078, 6.233, 1.603], [-2.078, 2.078, 1.603], [-2.078, 6.233, 1.603], [-4.156, 2.078, 3.206], [-4.156, 6.233, 3.206], [-4.156, 10.389, 3.206], [0.0, 2.078, 3.206], [-0.0, 6.233, 3.206], [-4.156, 4.156, 4.554], [-4.156, 8.311, 4.554], [0.0, 0.0, 4.554], [0.0, 4.156, 4.554], [0.0, 8.311, 4.554], [-6.242, 4.083, 5.926], [-6.227, 8.296, 5.946], [2.081, 8.346, 5.899], [-2.076, 4.199, 5.929], [-2.079, 8.299, 5.933], [2.126, 6.291, 7.453], [-6.096, 6.148, 7.465], [-2.089, 2.112, 7.478], [-2.142, 10.337, 7.558], [-2.104, 6.258, 7.57], [-0.0, 10.223, 9.099], [0.046, 2.23, 9.141], [-4.201, 10.35, 9.204], [-4.134, 6.242, 9.262], [0.074, 6.242, 9.254], [-1.155, 4.247, 10.007], [-6.074, 8.327, 10.112], [4.014, 8.354, 10.285], [-4.12, 4.012, 10.304], [0.003, 8.318, 10.666], [-6.261, 4.205, 11.647], [2.176, 8.34, 12.05], [-2.212, 4.086, 12.161], [-1.842, 8.245, 12.318], [0.115, 2.25, 12.425], [-3.996, 10.253, 12.419], [-4.131, 6.213, 12.509], [0.182, 6.232, 13.047], [-6.075, 8.276, 13.256], [-0.073, 10.422, 13.197], [-6.658, 4.084, 14.358], [2.781, 8.989, 15.116], [-2.694, 8.014, 15.152], [2.732, 5.877, 15.665], [-4.005, 4.426, 15.686], [0.256, 7.473, 16.193], [-6.185, 6.757, 15.916], [-0.958, 4.527, 16.244], [-2.634, 11.182, 17.186], [-3.179, 2.203, 17.95], [-0.052, 1.461, 18.107], [-4.578, 8.653, 18.066], [-1.608, 7.656, 18.677], [2.131, 7.275, 18.834], [-4.775, 5.447, 19.116], [0.672, 4.125, 19.653], [-2.091, 5.312, 21.007], [-0.737, 10.32, 20.594], [-3.303, 12.043, 20.648], [-1.787, 1.989, 21.741], [-3.902, 8.34, 21.222], [-0.132, 7.556, 21.991], [2.877, 6.621, 22.771], [-6.565, 6.506, 21.951], [-4.349, 4.351, 23.293], [-0.161, 4.367, 23.814], [-2.035, 9.804, 24.242]]}, "structure_relaxed_in_r2scan": {"lattice_angstrom": [[4.156, 8.311, 0.0], [-8.311, 4.156, 0.0], [-0.432, 3.243, 40.027]], "species": ["In", "In", "As", "In", "In", "As", "As", "Ca", "Ca", "Ca", "Ca", "Ca", "As", "As", "In", "In", "In", "In", "In", "Ca", "Ca", "As", "As", "As", "As", "As", "Al", "Al", "Al", "Al", "Al", "As", "As", "As", "As", "As", "In", "In", "In", "In", "In", "As", "As", "As", "As", "As", "Al", "Al", "Al", "Al", "Al", "As", "As", "As", "As", "As", "In", "In", "In", "In", "In", "As", "As", "As", "As", "As", "Al", "Al", "Al", "Al", "Al", "As", "As", "As", "As", "As", "In", "In", "In", "In", "In", "As", "As", "As", "As", "As", "Al", "Ca", "Al", "Al", "Al", "As", "As", "As", "As", "Ca", "Ca", "Ca", "Ca", "As", "Ca", "In", "Ca", "Ca", "In", "In", "In", "Ca", "Ca", "Ca", "Ca", "In", "In", "Ca", "Ca", "Ca", "Ca", "In", "In", "Ca", "Ca", "Ca", "Ca", "In", "In", "Ca", "Ca", "Ca"], "cartesian_positions_angstrom": [[-3.065, 9.84, -16.326], [-4.677, 5.004, -15.951], [1.946, 7.678, -15.297], [-1.824, 3.82, -15.639], [1.595, 4.973, -15.198], [-1.729, 9.202, -14.123], [-6.376, 5.204, -13.744], [-4.17, 3.234, -13.062], [-4.117, 7.24, -13.458], [-3.985, 11.085, -13.286], [0.198, 7.256, -12.913], [-0.108, 3.204, -12.843], [-2.109, 5.394, -12.322], [2.235, 5.0, -12.277], [-2.093, 1.358, -10.748], [-6.514, 4.891, -10.934], [-2.049, 10.234, -10.368], [-2.101, 7.297, -10.29], [2.153, 6.9, -10.17], [-2.149, 4.21, -9.615], [-6.21, 7.904, -9.609], [-0.117, 2.124, -8.694], [-4.123, 6.225, -8.654], [-4.085, 2.058, -8.69], [-0.02, 6.183, -8.656], [-4.128, 10.331, -8.588], [-4.263, 4.127, -7.245], [-4.063, 8.244, -7.185], [-0.048, 0.036, -7.322], [-0.075, 4.097, -7.139], [0.053, 8.31, -7.3], [-6.308, 4.16, -5.911], [-6.228, 8.296, -5.913], [2.087, 8.308, -5.9], [-2.171, 4.168, -5.875], [-1.998, 8.316, -5.885], [-2.078, 10.389, -4.298], [-6.233, 6.233, -4.298], [2.078, 6.233, -4.298], [-2.078, 2.078, -4.298], [-2.078, 6.233, -4.298], [-4.156, 2.078, -2.695], [-4.156, 6.233, -2.695], [-4.156, 10.389, -2.695], [0.0, 2.078, -2.695], [0.0, 6.233, -2.695], [-4.156, 4.156, -1.348], [-4.156, 8.311, -1.348], [0.0, 0.0, -1.348], [0.0, 4.156, -1.348], [0.0, 8.311, -1.348], [-6.233, 4.156, 0.0], [-6.233, 8.311, 0.0], [2.078, 8.311, 0.0], [-2.078, 4.156, 0.0], [-2.078, 8.311, 0.0], [-2.078, 10.389, 1.603], [-6.233, 6.233, 1.603], [2.078, 6.233, 1.603], [-2.078, 2.078, 1.603], [-2.078, 6.233, 1.603], [-4.156, 2.078, 3.206], [-4.156, 6.233, 3.206], [-4.156, 10.389, 3.206], [0.0, 2.078, 3.206], [0.0, 6.233, 3.206], [-4.156, 4.156, 4.554], [-4.156, 8.311, 4.554], [0.0, 0.0, 4.554], [0.0, 4.156, 4.554], [0.0, 8.311, 4.554], [-6.254, 4.114, 5.914], [-6.247, 8.34, 5.906], [2.08, 8.332, 5.884], [-2.074, 4.204, 5.928], [-2.08, 8.284, 5.874], [1.989, 6.296, 7.506], [-6.258, 6.214, 7.46], [-2.071, 2.096, 7.479], [-2.181, 10.315, 7.501], [-2.109, 6.287, 7.574], [-0.032, 10.164, 8.989], [-0.047, 2.326, 9.23], [-4.223, 10.372, 9.131], [-4.221, 6.342, 9.113], [-0.064, 6.099, 9.308], [-1.441, 4.164, 10.683], [-6.123, 8.36, 10.145], [4.145, 8.395, 10.192], [-4.05, 4.072, 9.959], [0.134, 8.23, 10.55], [-6.051, 4.175, 11.558], [2.299, 8.325, 11.918], [-1.625, 4.014, 13.181], [-1.622, 8.208, 12.248], [0.478, 2.162, 12.499], [-3.782, 10.211, 12.198], [-3.744, 6.065, 12.378], [0.443, 6.208, 13.13], [-5.644, 8.211, 13.261], [0.115, 10.539, 12.873], [-6.691, 3.911, 14.393], [2.741, 9.086, 15.003], [-2.538, 8.296, 15.011], [2.824, 5.867, 15.644], [-4.132, 4.023, 15.773], [0.347, 7.393, 16.228], [-6.039, 6.678, 15.867], [-1.042, 4.475, 16.069], [-2.583, 11.104, 17.387], [-3.111, 2.069, 18.034], [0.004, 1.409, 17.949], [-4.521, 8.562, 18.02], [-1.571, 7.491, 18.609], [2.201, 7.191, 18.823], [-4.728, 5.373, 19.11], [0.687, 4.012, 19.501], [-2.026, 5.236, 20.965], [-0.922, 10.296, 20.5], [-3.318, 12.276, 20.708], [-1.946, 2.019, 21.832], [-3.846, 8.43, 21.214], [-0.133, 7.51, 21.936], [2.944, 6.812, 22.832], [-6.481, 6.68, 22.004], [-4.202, 4.764, 23.438], [-0.272, 4.369, 23.912], [-1.88, 10.195, 23.878]]}}], "notes_on_the_results": {"notes": ["at electron barriers under 0.08 eV the Fermi level is inside r²SCAN's own conduction band, whose electrons may hold the barrier up", "in its cell the two crystals have mixed, so the interface isn't abrupt: the barrier there is that of the mixed layer found, and not of the contact's own crystal and face, and the interface energy includes the heat of that reaction, as far as this thin cell and short search let it go", "the search could add or remove atoms at the chemical potentials given, as if from a reservoir, and the interface energy includes what that gained; had the two crystals been their only source, with pure elements left over or the alloy's proportions shifted, the same cells would give −0.99 J/m², or less if those elements reacted in turn", "in cell 1 the thin contact has sheared, changed its structure or lost its order, as most atoms in its middle have left its crystal's sites, and the interface energy includes what that gained", "along (001) this ordered alloy is a stack of pure planes, and the search tried only three of each face's four endings, so which parent compound's layer meets the contact, and a surplus of up to a plane, may come from that limit or from only a slight preference"]}, "run_times": ["structure search with the learned potential PET-MAD (118 atoms): 389 s on 16 vCPUs (Intel Xeon).", "structure search with the learned potential PET-MAD (128 atoms): 577 s on 16 vCPUs (Intel Xeon).", "r²SCAN relaxation of a contact's cell in our DFT code (128 atoms): 1,183 s on 16 vCPUs (Intel Xeon).", "r²SCAN single point of a contact's cell in our DFT code (128 atoms): 153 s on 32 vCPUs (Intel Xeon).", "r²SCAN single point of the bulk semiconductor in our DFT code (4 atoms): 5 s on 16 vCPUs (AMD EPYC).", "r²SCAN single points of the bulk references in our DFT code, 5 runs (1 to 12 atoms): 3 to 11 s each on 8 vCPUs (AMD EPYC, Intel Xeon).", "r²SCAN single points of the bulk references in our DFT code (1 atoms): 5 s on 16 vCPUs (AMD EPYC)."]}